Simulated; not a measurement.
{"material": "amorphous Al₀.₆Zr₀.₄O₁.₇ on monolayer MoSe₂", "family": "amorphous insulators on monolayer channels", "design": {"channel": "MoSe2", "host": "Al", "guest": "Zr", "share": 0.4, "nitrogen": 0}, "what": "one periodic stack of amorphous Al₀.₆Zr₀.₄O₁.₇ and monolayer MoSe₂, with two interfaces", "formula": "Al30Mo12Zr20H8O89Se24", "method": "A stack is periodic, with one perfect trigonal prismatic sheet of 12 formula units between the two faces of a film of the insulator. The film was melted and quenched alone by the learned potential PET-MAD, with every mass set to 25 u, and four hydrogens on each face, which extra anions balance (two H₂O in an oxide). Restraints kept it within 21 Å, the anions apart, and each hydrogen on an anion near its face. That potential, with D3's dispersion, laid the sheet on the film and set the stack's height. Then r²SCAN+rVV10 relaxed its atoms for up to about eight steps at Γ, and r²SCAN at one other k-point lined up the sheet and the film's middle by the potentials at their atoms. The insulator's edges are medians over 6 cells of the glass alone, which PET-MAD quenched and r²SCAN relaxed. They are from PBE0 with 1/ε∞ of exact exchange, in one snapshot of PET-MAD's zero-point and 300 K vibrations. The sheet is cut from the 2H crystal, as r²SCAN+rVV10 relaxes that. Its edges are the free sheet's in HSE06, each moved as spin–orbit coupling moves r²SCAN's. The code is our DFT code, but for the crystal, the spin–orbit shifts and the glass's ε∞, which are VASP's.", "check_against_measurements": {"summary": "This method failed its check, against 20 barriers for holes by photoemission on MoS₂ and WS₂ of one or more layers. A change of insulator was 1.31 eV off (root mean square), where 0.5 was allowed and predicting no change gives 1.28. The values were 1.0 eV off, and the worst, one each of TiO₂ and ZnO, 2.5 eV. Three changes of channel on silica were 0.95 eV off, against 0.57. Six conduction edges by internal photoemission were from 0.4 eV too low to 1.4 eV too high. These figures are from before hydrogen was tethered to the anions in the melt. The channel's gap, which the barrier for electrons subtracts, is unchecked, as are the density, the permittivity and the bonds.", "properties": {}}, "caveats": ["The barriers rest on the dipoles of the film's faces, which the potential and the assumed amount of hydrogen set, and the standard errors leave that out. The potential feels no long-range field, and nothing keeps a film unpolarised. So a stack's barriers are for the film's middle, between faces whose own can differ by 2 eV. An insulator that is grown on a sheet may meet it quite differently, and its screening of the sheet's gap isn't included.", "A stack has a gap if r²SCAN gives it over 0.3 eV at its one k-point. The others are averaged in, and the mean is unsound if they are the majority.", "By our own rule, a cell is partly crystallised if its cations' strongest Bragg peak is over half a perfect crystal's. Glassy ones have 0.15 to 0.4 of it, and some lie between.", "The hybrid's gaps of these glasses can miss those of real films by about 2 eV either way. Silica's is 9.9 eV against a measured 8.9 (Afanas'ev and Stesmans, 2000).", "The quick quench leaves defects in some films, such as molecules of water, or silicon with under four anions."], "this_stack": {"electron_barrier_ev": 1.636, "hole_barrier_ev": 3.203, "r2scan_gap_at_one_k_point_ev": 1.992}, "mean_of_all_stacks": {"electron_barrier_ev": 1.943, "hole_barrier_ev": 2.895, "percent_with_a_gap": 100.0}, "partly_crystallised": false, "strongest_bragg_peak_of_the_cations": 0.205, "closest_pair_across_without_hydrogen": {"atoms": "Se–O", "angstrom": 2.94}, "hydrogens_on_no_anion": 0, "oxygens_with_two_or_more_hydrogens": 0, "quench_ps": 14.1, "structure_from_learned_potential": {"lattice_angstrom": [[11.46, 0.0, 0.0], [-5.73, 9.924, 0.0], [0.0, 0.0, 24.521]], "sites_fractional": [["Mo", 0.1547, 0.6658, 0.0655], ["Se", 0.8201, 0.3342, 0.9992], ["Se", 0.8226, 0.333, 0.1338], ["Mo", 0.3219, 0.9999, 0.0663], ["Se", 0.9881, 0.6661, 0.9984], ["Se", 0.99, 0.6673, 0.1335], ["Mo", 0.1563, 0.1661, 0.0663], ["Se", 0.8224, 0.8334, 0.9986], ["Se", 0.823, 0.8339, 0.1336], ["Mo", 0.3214, 0.4986, 0.0655], ["Se", 0.9891, 0.165, 0.9987], ["Se", 0.9887, 0.1667, 0.1334], ["Mo", 0.4882, 0.8329, 0.0663], ["Se", 0.155, 0.4992, 0.9977], ["Se", 0.1522, 0.497, 0.1314], ["Mo", 0.4887, 0.3333, 0.0666], ["Se", 0.1561, 0.9999, 0.9986], ["Se", 0.1556, 0.9999, 0.1339], ["Mo", 0.6564, 0.666, 0.0661], ["Se", 0.3225, 0.3323, 0.9984], ["Se", 0.3213, 0.3337, 0.1338], ["Mo", 0.8218, 0.9996, 0.0663], ["Se", 0.4893, 0.6666, 0.9985], ["Se", 0.4892, 0.6656, 0.1325], ["Mo", 0.6548, 0.1669, 0.0664], ["Se", 0.3224, 0.8333, 0.9985], ["Se", 0.3206, 0.8318, 0.1336], ["Mo", 0.822, 0.5004, 0.0669], ["Se", 0.489, 0.1668, 0.9989], ["Se", 0.4879, 0.1663, 0.134], ["Mo", 0.9896, 0.8336, 0.0662], ["Se", 0.6561, 0.4996, 0.9991], ["Se", 0.6552, 0.5002, 0.1342], ["Mo", 0.9869, 0.3319, 0.065], ["Se", 0.6543, 0.9996, 0.9993], ["Se", 0.655, 0.9998, 0.1338], ["Zr", 0.4254, 0.1052, 0.6482], ["O", 0.8356, 0.9381, 0.5077], ["O", 0.3091, 0.7088, 0.3315], ["O", 0.5168, 0.3093, 0.6089], ["O", 0.0146, 0.0302, 0.4007], ["O", 0.9513, 0.8846, 0.6561], ["O", 0.6641, 0.7064, 0.5248], ["O", 0.2151, 0.0788, 0.347], ["O", 0.291, 0.5832, 0.2337], ["Al", 0.0358, 0.7945, 0.2748], ["O", 0.6421, 0.917, 0.5866], ["O", 0.4297, 0.8601, 0.512], ["O", 0.76, 0.8267, 0.7463], ["O", 0.6389, 0.4982, 0.7588], ["Al", 0.4294, 0.9387, 0.7486], ["O", 0.5428, 0.7796, 0.6953], ["O", 0.9422, 0.5299, 0.7597], ["Zr", 0.1172, 0.3269, 0.3535], ["O", 0.5463, 0.2177, 0.7297], ["Zr", 0.4526, 0.6305, 0.3616], ["Zr", 0.7472, 0.1564, 0.4198], ["O", 0.1554, 0.0912, 0.52], ["Al", 0.9933, 0.7457, 0.4189], ["Al", 0.3874, 0.1585, 0.3334], ["Al", 0.8796, 0.9243, 0.4409], ["O", 0.6219, 0.6183, 0.3411], ["Al", 0.2921, 0.7269, 0.5468], ["Al", 0.9865, 0.5106, 0.6895], ["O", 0.728, 0.3303, 0.4011], ["O", 0.4538, 0.5004, 0.4198], ["O", 0.0435, 0.6173, 0.3968], ["O", 0.6479, 0.2922, 0.5137], ["Al", 0.9304, 0.922, 0.7258], ["Zr", 0.5811, 0.4383, 0.3829], ["O", 0.564, 0.8171, 0.3195], ["Al", 0.5048, 0.4666, 0.8071], ["O", 0.6941, 0.0696, 0.3407], ["O", 0.0508, 0.1729, 0.3093], ["Zr", 0.4716, 0.9267, 0.3475], ["O", 0.1689, 0.7903, 0.5473], ["O", 0.0428, 0.8665, 0.7457], ["O", 0.7638, 0.2557, 0.7975], ["O", 0.3359, 0.009, 0.7792], ["O", 0.1677, 0.5624, 0.6823], ["O", 0.3033, 0.8415, 0.4103], ["Al", 0.1929, 0.6214, 0.2764], ["O", 0.4977, 0.7588, 0.4266], ["O", 0.322, 0.0634, 0.5788], ["Al", 0.2171, 0.671, 0.3948], ["Zr", 0.957, 0.1874, 0.6671], ["O", 0.1061, 0.8888, 0.4579], ["O", 0.2425, 0.5366, 0.4117], ["Zr", 0.726, 0.3668, 0.5967], ["O", 0.7485, 0.9527, 0.4159], ["Al", 0.0528, 0.5965, 0.8172], ["O", 0.7036, 0.5209, 0.5599], ["Al", 0.1548, 0.9122, 0.8029], ["Al", 0.2321, 0.7427, 0.6699], ["O", 0.4985, 0.3194, 0.3047], ["Al", 0.2967, 0.3254, 0.6756], ["Zr", 0.2816, 0.5683, 0.7474], ["O", 0.6786, 0.694, 0.6321], ["O", 0.9386, 0.5098, 0.578], ["O", 0.9182, 0.7691, 0.5528], ["O", 0.0711, 0.9533, 0.2597], ["O", 0.3148, 0.7693, 0.737], ["Zr", 0.7334, 0.3782, 0.7506], ["O", 0.3132, 0.4529, 0.3172], ["O", 0.0484, 0.6821, 0.6623], ["O", 0.2225, 0.3621, 0.7324], ["O", 0.4045, 0.3735, 0.5232], ["O", 0.9095, 0.6002, 0.4823], ["Al", 0.994, 0.6683, 0.5471], ["O", 0.9467, 0.3383, 0.6926], ["Al", 0.0719, 0.8409, 0.6769], ["O", 0.8516, 0.6945, 0.2568], ["O", 0.9875, 0.7854, 0.3472], ["O", 0.5678, 0.5124, 0.8713], ["Al", 0.1043, 0.1773, 0.5639], ["O", 0.8012, 0.1768, 0.9013], ["Al", 0.7698, 0.4153, 0.4675], ["Al", 0.7278, 0.9346, 0.3418], ["Zr", 0.8265, 0.8646, 0.5855], ["O", 0.3457, 0.0571, 0.4807], ["O", 0.5995, 0.1464, 0.601], ["Zr", 0.534, 0.5382, 0.5769], ["O", 0.1791, 0.5703, 0.5167], ["Al", 0.7729, 0.6462, 0.497], ["O", 0.0693, 0.4694, 0.3088], ["O", 0.5394, 0.045, 0.4172], ["O", 0.8391, 0.754, 0.4349], ["O", 0.6952, 0.0654, 0.4981], ["Al", 0.8034, 0.7056, 0.3276], ["Zr", 0.3016, 0.4659, 0.4781], ["O", 0.32, 0.1886, 0.6962], ["Zr", 0.208, 0.1129, 0.4276], ["O", 0.4646, 0.5793, 0.7714], ["Al", 0.6745, 0.9182, 0.7316], ["O", 0.4172, 0.6063, 0.5386], ["O", 0.5911, 0.9742, 0.7794], ["O", 0.4246, 0.0399, 0.3075], ["O", 0.671, 0.495, 0.455], ["O", 0.1413, 0.052, 0.8234], ["O", 0.9458, 0.4607, 0.8656], ["Al", 0.4051, 0.9502, 0.4603], ["Al", 0.1924, 0.9539, 0.5238], ["O", 0.348, 0.7608, 0.6158], ["O", 0.7935, 0.4367, 0.6729], ["O", 0.1778, 0.551, 0.809], ["O", 0.3738, 0.2966, 0.8013], ["Zr", 0.6122, 0.8494, 0.4909], ["O", 0.0078, 0.0981, 0.7329], ["O", 0.4449, 0.4851, 0.6589], ["O", 0.0214, 0.2553, 0.8321], ["Zr", 0.4538, 0.2309, 0.5303], ["Al", 0.3917, 0.1813, 0.76], ["Zr", 0.1398, 0.2108, 0.7943], ["O", 0.2466, 0.9148, 0.6675], ["Zr", 0.6061, 0.6328, 0.7078], ["O", 0.8808, 0.3442, 0.4763], ["Al", 0.0352, 0.0111, 0.3208], ["Al", 0.8859, 0.2815, 0.847], ["O", 0.7867, 0.5347, 0.3438], ["O", 0.9296, 0.2916, 0.3803], ["O", 0.2004, 0.2871, 0.4232], ["O", 0.1135, 0.7623, 0.8337], ["O", 0.8411, 0.8859, 0.3217], ["Al", 0.7069, 0.0955, 0.5688], ["O", 0.1662, 0.2596, 0.6279], ["O", 0.9429, 0.0742, 0.594], ["O", 0.1148, 0.7078, 0.2581], ["O", 0.8543, 0.2506, 0.5874], ["Zr", 0.0048, 0.3956, 0.536], ["O", 0.1254, 0.3157, 0.524], ["Zr", 0.9087, 0.4545, 0.3533], ["O", 0.4946, 0.9805, 0.6804], ["O", 0.4253, 0.2399, 0.4005], ["O", 0.7745, 0.0357, 0.6842], ["Al", 0.5161, 0.8629, 0.639], ["H", 0.3104, 0.4775, 0.2788], ["H", 0.3724, 0.6549, 0.2183], ["H", 0.5329, 0.3403, 0.2682], ["H", 0.837, 0.7511, 0.2318], ["H", 0.52, 0.4573, 0.9019], ["H", 0.832, 0.1152, 0.9101], ["H", 0.6489, 0.0709, 0.7901], ["H", 0.9472, 0.4792, 0.9041]]}, "structure_after_r2scan": {"lattice_angstrom": [[11.46, 0.0, 0.0], [-5.73, 9.924, 0.0], [0.0, 0.0, 24.521]], "sites_fractional": [["Mo", 0.129, 0.6212, 0.0646], ["Se", 0.7945, 0.2907, 0.9979], ["Se", 0.7955, 0.2881, 0.1332], ["Mo", 0.2952, 0.9549, 0.0642], ["Se", 0.9616, 0.6209, 0.9973], ["Se", 0.9638, 0.623, 0.1328], ["Mo", 0.1289, 0.1209, 0.0648], ["Se", 0.7958, 0.7887, 0.9966], ["Se", 0.796, 0.7893, 0.1319], ["Mo", 0.2948, 0.4544, 0.0645], ["Se", 0.9626, 0.1214, 0.9971], ["Se", 0.9619, 0.1213, 0.1325], ["Mo", 0.4624, 0.7888, 0.0642], ["Se", 0.1281, 0.4543, 0.9965], ["Se", 0.1268, 0.4529, 0.1318], ["Mo", 0.4614, 0.2879, 0.0652], ["Se", 0.129, 0.9552, 0.9963], ["Se", 0.1297, 0.955, 0.1326], ["Mo", 0.6296, 0.6219, 0.0644], ["Se", 0.2955, 0.2879, 0.9969], ["Se", 0.2943, 0.2881, 0.1329], ["Mo", 0.7951, 0.9553, 0.0645], ["Se", 0.4622, 0.6215, 0.9965], ["Se", 0.4635, 0.6217, 0.1312], ["Mo", 0.6286, 0.1223, 0.0649], ["Se", 0.2952, 0.788, 0.9965], ["Se", 0.2957, 0.7888, 0.132], ["Mo", 0.7956, 0.4557, 0.066], ["Se", 0.4623, 0.1223, 0.9969], ["Se", 0.4611, 0.1209, 0.1327], ["Mo", 0.9632, 0.7892, 0.0645], ["Se", 0.6291, 0.454, 0.9979], ["Se", 0.628, 0.4553, 0.1332], ["Mo", 0.9609, 0.2877, 0.0644], ["Se", 0.6285, 0.9561, 0.9968], ["Se", 0.6285, 0.955, 0.1325], ["Zr", 0.433, 0.1164, 0.6491], ["O", 0.8427, 0.9488, 0.5081], ["O", 0.3142, 0.7192, 0.3308], ["O", 0.5198, 0.3172, 0.6089], ["O", 0.0209, 0.0405, 0.4016], ["O", 0.9561, 0.8923, 0.657], ["O", 0.6673, 0.7166, 0.5243], ["O", 0.2203, 0.0911, 0.3469], ["O", 0.2882, 0.5876, 0.2324], ["Al", 0.0407, 0.8066, 0.2749], ["O", 0.6516, 0.9306, 0.5878], ["O", 0.4395, 0.8713, 0.5119], ["O", 0.7703, 0.8402, 0.7474], ["O", 0.6468, 0.512, 0.7594], ["Al", 0.4361, 0.949, 0.7495], ["O", 0.5526, 0.7937, 0.6971], ["O", 0.9504, 0.5416, 0.7599], ["Zr", 0.1215, 0.3383, 0.3538], ["O", 0.5536, 0.231, 0.7296], ["Zr", 0.4576, 0.6409, 0.3608], ["Zr", 0.752, 0.1673, 0.4204], ["O", 0.1724, 0.1079, 0.521], ["Al", 0.9993, 0.7575, 0.4193], ["Al", 0.3926, 0.1707, 0.3331], ["Al", 0.8851, 0.9348, 0.4412], ["O", 0.6275, 0.6288, 0.3422], ["Al", 0.3143, 0.7253, 0.5468], ["Al", 0.9945, 0.522, 0.6899], ["O", 0.7315, 0.341, 0.4018], ["O", 0.4559, 0.5087, 0.4195], ["O", 0.0492, 0.6291, 0.3975], ["O", 0.6497, 0.3029, 0.5152], ["Al", 0.9407, 0.9348, 0.7266], ["Zr", 0.5862, 0.4488, 0.3837], ["O", 0.5696, 0.8278, 0.3202], ["Al", 0.5125, 0.4811, 0.8079], ["O", 0.7002, 0.081, 0.3412], ["O", 0.0507, 0.1826, 0.3107], ["Zr", 0.4772, 0.9382, 0.347], ["O", 0.1783, 0.7995, 0.547], ["O", 0.0522, 0.8777, 0.7457], ["O", 0.7696, 0.2706, 0.7984], ["O", 0.3438, 0.0206, 0.7796], ["O", 0.176, 0.5736, 0.6817], ["O", 0.3117, 0.8519, 0.41], ["Al", 0.1969, 0.6326, 0.2755], ["O", 0.5042, 0.7664, 0.4267], ["O", 0.3345, 0.074, 0.5783], ["Al", 0.2221, 0.6818, 0.394], ["Zr", 0.9644, 0.1994, 0.6668], ["O", 0.1136, 0.901, 0.4585], ["O", 0.2466, 0.5467, 0.4106], ["Zr", 0.7297, 0.3787, 0.5976], ["O", 0.754, 0.9636, 0.4163], ["Al", 0.0593, 0.6055, 0.8182], ["O", 0.7033, 0.5318, 0.5613], ["Al", 0.1627, 0.9228, 0.8035], ["Al", 0.2402, 0.7542, 0.6691], ["O", 0.5065, 0.3317, 0.3053], ["Al", 0.3049, 0.3378, 0.6761], ["Zr", 0.2891, 0.5807, 0.7474], ["O", 0.6829, 0.7083, 0.6323], ["O", 0.9409, 0.5185, 0.5773], ["O", 0.9219, 0.7761, 0.5532], ["O", 0.0751, 0.965, 0.2603], ["O", 0.3215, 0.7805, 0.7366], ["Zr", 0.7401, 0.3908, 0.751], ["O", 0.3168, 0.4621, 0.3168], ["O", 0.0559, 0.6923, 0.6621], ["O", 0.2305, 0.3744, 0.7325], ["O", 0.4092, 0.3924, 0.5247], ["O", 0.9128, 0.6086, 0.4826], ["Al", 0.0038, 0.6796, 0.5465], ["O", 0.9561, 0.3505, 0.693], ["Al", 0.0788, 0.8507, 0.6768], ["O", 0.8568, 0.7029, 0.2583], ["O", 0.9939, 0.797, 0.3478], ["O", 0.5718, 0.5352, 0.8716], ["Al", 0.1144, 0.1899, 0.5642], ["O", 0.7936, 0.1638, 0.8938], ["Al", 0.7722, 0.4244, 0.4683], ["Al", 0.7336, 0.9462, 0.342], ["Zr", 0.8344, 0.8761, 0.5859], ["O", 0.3545, 0.0686, 0.4804], ["O", 0.6128, 0.1615, 0.6035], ["Zr", 0.5382, 0.5551, 0.5777], ["O", 0.1824, 0.5775, 0.5154], ["Al", 0.7779, 0.6562, 0.4982], ["O", 0.0741, 0.4821, 0.3096], ["O", 0.5454, 0.0544, 0.4175], ["O", 0.8454, 0.7648, 0.4358], ["O", 0.7031, 0.0775, 0.4988], ["Al", 0.8091, 0.7168, 0.3285], ["Zr", 0.3033, 0.4739, 0.4768], ["O", 0.3272, 0.2004, 0.6967], ["Zr", 0.2136, 0.1224, 0.4279], ["O", 0.4725, 0.5921, 0.7711], ["Al", 0.6849, 0.9317, 0.7337], ["O", 0.4185, 0.6288, 0.5398], ["O", 0.5967, 0.9835, 0.7807], ["O", 0.4297, 0.0514, 0.308], ["O", 0.6735, 0.5048, 0.4565], ["O", 0.1497, 0.064, 0.8225], ["O", 0.9527, 0.4681, 0.8664], ["Al", 0.4116, 0.9601, 0.4607], ["Al", 0.2039, 0.9634, 0.5244], ["O", 0.3595, 0.7727, 0.6166], ["O", 0.8011, 0.4483, 0.6731], ["O", 0.1858, 0.562, 0.809], ["O", 0.3837, 0.3103, 0.8014], ["Zr", 0.6189, 0.861, 0.4905], ["O", 0.0187, 0.111, 0.7324], ["O", 0.4532, 0.4977, 0.6594], ["O", 0.0283, 0.2674, 0.8314], ["Zr", 0.455, 0.2447, 0.5304], ["Al", 0.3992, 0.1932, 0.7608], ["Zr", 0.1486, 0.2242, 0.7948], ["O", 0.2536, 0.9257, 0.6672], ["Zr", 0.6153, 0.647, 0.7088], ["O", 0.8814, 0.3514, 0.4775], ["Al", 0.0401, 0.0226, 0.3212], ["Al", 0.89, 0.2881, 0.8471], ["O", 0.7926, 0.5474, 0.3466], ["O", 0.9358, 0.305, 0.3814], ["O", 0.2044, 0.2976, 0.424], ["O", 0.12, 0.772, 0.834], ["O", 0.8461, 0.8959, 0.3233], ["Al", 0.7153, 0.1076, 0.5695], ["O", 0.1763, 0.2749, 0.6276], ["O", 0.9553, 0.0828, 0.5948], ["O", 0.1199, 0.7203, 0.2583], ["O", 0.8667, 0.2577, 0.5887], ["Zr", 0.0085, 0.4043, 0.5362], ["O", 0.1298, 0.3249, 0.5238], ["Zr", 0.9143, 0.4665, 0.3539], ["O", 0.5022, 0.9926, 0.6815], ["O", 0.4286, 0.2499, 0.4008], ["O", 0.783, 0.0487, 0.6856], ["Al", 0.5266, 0.8766, 0.6406], ["H", 0.3126, 0.4863, 0.2783], ["H", 0.3705, 0.6545, 0.2158], ["H", 0.5401, 0.3548, 0.2687], ["H", 0.8349, 0.7486, 0.2305], ["H", 0.5574, 0.4797, 0.9029], ["H", 0.8357, 0.1169, 0.9092], ["H", 0.6519, 0.0762, 0.7955], ["H", 0.9557, 0.4899, 0.9046]]}, "definitions": "The barrier for holes is the channel's valence edge less the insulator's, and that for electrons is the insulator's conduction edge less the channel's. By our own rule, the glass's valence edge passes over one filled level for every 20 anions, which in oxides usually puts it 0.2 to 0.7 eV under the highest, and with nitrogen can put it further. Its conduction edge passes over up to as many empty levels that are spread over fewer than ten atoms.", "run_times": ["r²SCAN and HSE06 on the channel in our DFT code, 2 runs (3 to 12 atoms): 10 to 58 s each on 16 vCPUs (AMD EPYC).", "melt, quench and vibrations of the glass with PET-MAD, 6 runs (108 atoms): 985 to 3,198 s each on 4 vCPUs (AMD EPYC, Intel Xeon).", "r²SCAN relaxation of the glass in our DFT code, 6 runs (108 atoms): 69 to 282 s each on 16 vCPUs (AMD EPYC, Intel Xeon).", "levels of the glass in our DFT code, once with HSE06 and twice with dielectric-dependent PBE0, 6 runs (108 atoms): 236 to 320 s each on 16 vCPUs (AMD EPYC).", "melt and quench of the film with PET-MAD, 16 runs (147 atoms): 2,376 to 3,524 s each on 4 vCPUs (AMD EPYC).", "relaxation of the sheet on the film with PET-MAD and D3, 16 runs (183 atoms): 466 to 1,079 s each on 4 vCPUs (AMD EPYC).", "r²SCAN+rVV10 relaxation of the stack in our DFT code, 16 runs (183 atoms): 92 to 202 s each on 16 vCPUs (AMD EPYC, Intel Xeon)."]}